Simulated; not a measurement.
{"formula": "SrGa2(P2O7)2", "space_group": "P-1", "property": "spin–orbit splittings at the band edges", "method": {"name": "r²SCAN with spin–orbit coupling", "program": "dft", "known_error": "In our tests on 11 semiconductors with no atom heavier than tellurium, r²SCAN's split-off energies were typically 5% under the measured ones (in Carrier and Wei, arXiv:cond-mat/0403409), while its gaps are usually too narrow, and its spin splittings have had only one test against measurement (Sakano et al., arXiv:1205.3005)."}, "notes": ["The bands, and so the gap, were made self-consistent with spin–orbit coupling, with no atom moved.", "The crystal has an inversion, which with time reversal keeps every level twofold, so no band's spins are split.", "Coordinates of k are in the reciprocal axes of the conventional cell.", "The remaining notes are on the crystal's structure and ground state.", "The gap in r²SCAN is typically 20 to 30% too narrow, by our tests."], "values": {"r²SCAN_gap_without_the_coupling_eV": 5.51, "r²SCAN_gap_with_the_coupling_eV": 5.51, "valence_top_at": "zone-boundary point k = (0, 0.5, −0.5)", "conduction_bottom_at": "Γ", "valence_spin_splitting_meV": 0, "valence_spin_splitting_coefficient_α_eV_Å": 0, "conduction_spin_splitting_meV": 0, "conduction_spin_splitting_coefficient_α_eV_Å": 0}, "structure": {"cell": {"a": 4.741, "b": 7.08, "c": 7.732, "alpha": 90.03, "beta": 87.32, "gamma": 73.15}, "sites": [["Sr", "1a", 0, 0, 0], ["Ga", "1b", 0, 0, 0.5], ["Ga", "1e", 0.5, 0.5, 0], ["P", "2i", 0.0362, 0.3766, 0.2434], ["P", "2i", 0.384, 0.2342, 0.6961], ["O", "2i", 0.0961, 0.1836, 0.3372], ["O", "2i", 0.117, 0.6453, 0.9235], ["O", "2i", 0.1777, 0.103, 0.7008], ["O", "2i", 0.1912, 0.4525, 0.6455], ["O", "2i", 0.317, 0.4319, 0.2072], ["O", "2i", 0.3748, 0.8154, 0.4429], ["O", "2i", 0.4896, 0.2433, 0.8809]], "relaxed_in": "r²SCAN", "starting_structure": "a guess, made by putting other elements into another crystal's structure, and relaxing or resizing it with learned potentials"}, "ground_state": {"method": "r²SCAN", "program": "dft", "energy_above_hull_meV_per_atom": 0, "magnetic_order": "none"}, "notes_on_the_results": {"notes": ["Without the coupling, neither edge is a threefold level that lies clear of the other bands, so no split-off energy is given."]}, "run_times": {"this_property": ["r²SCAN+SOC single point with band energies (21 atoms, 40 k-points, with a search for the band edges over many further k-points): 18 s on 16 vCPUs (AMD EPYC)."]}}